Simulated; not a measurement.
{"formula": "Ti4W2C3As3", "space_group": "C2/c", "property": "Bader charges", "method": {"name": "r²SCAN, with Bader's analysis of the density", "program": "our DFT code", "known_error": "In our tests on over 100 crystals, our DFT code's and VASP's mean charges of an element differed by 0.01 e in the median, and by about 0.3 e at most, in perchlorates, where our DFT code's match a calculation with all the electrons."}, "notes": ["A Bader charge is not an oxidation state: in a salt it's usually smaller, and in an alloy it also counts how the atoms share the space.", "Our own script averages the atoms' charges, and gives any maximum of the density on a bond between two like atoms of a non-metal or metalloid to those atoms.", "Electrons between the atoms, as in an electride, count as an atom's unless the density has a maximum there.", "The values leave out spin–orbit coupling."], "values": {"mean_charges_e": {"Ti": 1.58, "W": 1.25, "C": -1.85, "As": -1.09}, "mean_basin_volumes_Å3": {"Ti": 8.8, "W": 13.4, "C": 12.1, "As": 20.0}}, "structure": {"cell": {"a": 9.697, "b": 5.612, "c": 12.084, "beta": 105.49}, "sites": [["Ti", "8f", 0.1159, 0.0796, 0.0974], ["Ti", "8f", 0.2157, 0.0855, 0.4025], ["W", "8f", 0.0577, 0.4138, 0.9127], ["C", "4c", 0.25, 0.25, 0], ["C", "8f", 0.0844, 0.2462, 0.4999], ["As", "4e", 0, 0.9128, 0.25], ["As", "8f", 0.1652, 0.4183, 0.2505]], "relaxed_in": "r²SCAN", "starting_structure": "a calculated one from the Open Quantum Materials Database"}, "ground_state": {"method": "r²SCAN", "program": "our DFT code", "energy_above_hull_meV_per_atom": 8, "magnetic_order": "none"}, "run_times": {"this_property": ["Our DFT code, r²SCAN single point with Bader charges (24 atoms, 288 k-points): 42 s on 16 vCPUs (AMD EPYC)."]}}